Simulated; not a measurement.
{"formula": "BaTiO3", "space_group": "R3m", "property": "a dopant's or impurity's charge states, levels and formation energy", "of": {"defect": "Mn on Ba's site"}, "series": ["Guests on Ba's site in BaTiO3 (R3m)", "Mn on Ba's site in different crystals"], "results": {"r²SCAN": {"method": {"name": "r²SCAN supercell at one k-point, searched from several starting structures in PBEsol, with more supplied afterwards, corrected for its size, and set against HSE06's band edges, with the energies of the states that are stable or nearly so from a larger supercell of 130 atoms", "program": "VASP 6.6.1 for the supercells and the alignment of the band edges, and our DFT code for the host's permittivities, gap in HSE06 and competing phases, with our own scripts for the search, the relaxations and the size correction", "known_error": "As it's run here, against 45 measured levels of 3d metals on a site (19 in Si or Ge), this method was 0.21 eV off on average, or 17% of the gap (101% at worst), and mostly too high, where guessing mid-gap is 24% off. Any that it didn't find in the gap (8) count as at its edge. That missed our pass mark, since it often mistook the change from one guest to another. As it's run here, 30 levels of 3d metals were 0.19 eV from measured ones on average, or 22% of their mean depth, and mostly too high. Any that it didn't find in the gap (1) count as at its edge. The tests of the method as it's run here weren't blind: the calculation, and our rules for which values count, were refined after results on those cases had been seen, though nothing was fitted to them. With earlier builds and no larger supercell, a blind test passed our mark on 28 levels of Ti to Cu, nearly all in tetrahedral semiconductors, whose depths were 0.18 eV from measured ones on average (21% of the mean depth), though both in gaps of over 3.5 eV were 0.8 eV too high. Formation energies were checked only for 8 interstitial 3d metals in Si, and were 0.43 eV (16%) from measured ones on average, and mostly too low.", "formation_energies": "They are VASP's, all lowered by 0.01 eV, which is our DFT code's difference from it on single points at a charge of +1, each with its own elements. That is because VASP's PAW files here are lighter. At a charge of +4 the shifted energy still lies about 0.36 eV above our DFT code's."}, "values": {"host_band_gap_in_HSE06_eV": 3.96, "stable_charges": [4, 1, 0], "further_charges_may_be_stable": true, "transition_levels": [{"charges": "+4/+1", "above_valence_band_eV": 0.93, "below_conduction_band_eV": 3.03}, {"charges": "+1/0", "above_valence_band_eV": null, "below_conduction_band_eV": null}], "formation_energy_with_fermi_level_at_valence_band_top_eV": {"+4": -3.88, "+2": -1.9, "+1": -1.1, "0": null}, "formation_energy_with_fermi_level_in_mid_gap_eV": 0.88, "growth_for_these_energies": {"favours_the_defect": "most", "chemical_potentials_from_elements_at_0_K_eV": {"Mn": -1.58, "Ba": -4.31}, "in_equilibrium_with": ["solid MnTiO₃ from the Materials Project"]}, "unpaired_electrons": {"+4": 1, "+1": 4}, "capture_of_a_carrier": {"charge_before": 2, "captures": "electron", "zero_phonon_line_eV": 3.16, "relaxation_energy_eV": 2.22, "mean_phonon_energy_meV": null, "huang_rhys_factor": null, "classical_barrier_to_nonradiative_capture_eV": null, "emission_peak_if_radiative_eV": 0.94, "emission_width_at_300_K_eV": null}}, "bader_charges": {"method": "Bader's partition of r²SCAN's density in our DFT code, on VASP's structures and spins, in units of e. They are usually much smaller than formal charges.", "by_the_cell's_charge": {"+4": {"guest": 2.05, "atom_that_it_replaces": 1.58, "nearest_neighbours": [{"element": "O", "count": 5, "mean_charge": -1.0, "in_the_perfect_crystal": -1.29}]}, "+1": {"guest": 1.7, "atom_that_it_replaces": 1.58, "nearest_neighbours": [{"element": "O", "count": 4, "mean_charge": -1.28, "in_the_perfect_crystal": -1.29}]}}}, "second_code": {"method": "Our DFT code repeated the stable states in r²SCAN as single points on VASP's structures and spins, with its own PAW files and its own energies of the elements. It then searched each for a lower electronic state, with the spin free and the atoms held. The structures, the band edges, any change in a larger supercell and any hydrogen-like estimate are taken from the first calculation, so those aren't checked.", "levels_above_valence_band": {"(+4/+1)": {"VASP_eV": 0.93, "dft_eV": 1.05, "difference_as_percent_of_the_gap": 3.1}}, "formation_energy_from_the_elements_in_mid_gap": {"VASP_eV": 3.62, "dft_eV": 3.61, "difference_as_percent": -0.2}, "search_by_charge": {"+4": "It found no state more than 0.05 eV lower.", "+1": "It found no state more than 0.05 eV lower."}}}, "HSE06": {"method": {"name": "HSE06 supercell at one k-point, with the atoms relaxed from where r²SCAN left them after a search in PBEsol, and also from where the other hybrid did, and from the structures that were supplied afterwards, and corrected for its size, with r²SCAN's changes of energy in a larger supercell of 130 atoms", "program": "Our DFT code, after the semilocal runs in VASP 6.6.1, with our own scripts for the search, the relaxations and the size correction", "known_error": "As it's run here, against 45 measured levels of 3d metals on a site (19 in Si or Ge), this method was 0.18 eV off on average, or 16% of the gap (101% at worst), where guessing mid-gap is 24% off. Any that it didn't find in the gap (7) count as at its edge. That missed our pass mark, since it often mistook the change from one guest to another. As it's run here, 30 levels of 3d metals were 0.18 eV from measured ones on average, or 21% of their mean depth. Any that it didn't find in the gap (5) count as at its edge. The tests of the method as it's run here weren't blind: the calculation, and our rules for which values count, were refined after results on those cases had been seen, though nothing was fitted to them."}, "values": {"host_band_gap_eV": 4.16, "stable_charges": [4, 1, 0, -1], "further_charges_may_be_stable": true, "transition_levels": [{"charges": "+4/+1", "above_valence_band_eV": 0.6, "below_conduction_band_eV": 3.56}, {"charges": "+1/0", "above_valence_band_eV": 2.44, "below_conduction_band_eV": 1.72}, {"charges": "0/-1", "above_valence_band_eV": 3.71, "below_conduction_band_eV": 0.45}], "capture_of_a_carrier": {"charge_before": 0, "captures": "hole", "zero_phonon_line_eV": 2.44, "relaxation_energy_eV": 2.08, "mean_phonon_energy_meV": 37, "huang_rhys_factor": 56.0, "classical_barrier_to_nonradiative_capture_eV": 0.02, "emission_peak_if_radiative_eV": null, "emission_width_at_300_K_eV": null}}}, "DD-RSH-CAM": {"method": {"name": "DD-RSH-CAM supercell at one k-point, with the atoms relaxed from where r²SCAN left them after a search in PBEsol, and also from where the other hybrid did, and from the structures that were supplied afterwards, and corrected for its size, with r²SCAN's changes of energy in a larger supercell of 130 atoms", "program": "Our DFT code, after the semilocal runs in VASP 6.6.1, with our own scripts for the search, the relaxations and the size correction", "known_error": "As it's run here, against 42 measured levels of 3d metals on a site (19 in Si or Ge), this method was 0.23 eV off on average, or 19% of the gap (89% at worst), where guessing mid-gap is 24% off. Any that it didn't find in the gap (7) count as at its edge. That missed our pass mark, since it often mistook the change from one guest to another. It gave no value for 3 more. As it's run here, 27 levels of 3d metals were 0.44 eV from measured ones on average, or 51% of their mean depth. We count that as a miss. Any that it didn't find in the gap (7) count as at its edge. It gave no value for 3 more, which may be the harder ones. The tests of the method as it's run here weren't blind: the calculation, and our rules for which values count, were refined after results on those cases had been seen, though nothing was fitted to them."}, "values": {"host_band_gap_eV": 5.19, "stable_charges": null, "transition_levels": [{"charges": "+1/0", "above_valence_band_eV": 2.46, "below_conduction_band_eV": 2.73}, {"charges": "0/-1", "above_valence_band_eV": 4.05, "below_conduction_band_eV": 1.15}]}}}, "formation_energy_from_the_elements_in_mid_gap": {"about": "The guest comes from its element at 0 K, and any atom that it replaces returns to its own, so no compound limits their chemical potentials. The Fermi level is in the middle of HSE06's gap, and each method has its own lowest charge there. The elements have r²SCAN's structures and magnetic orders in each method, but for weak moments and moves worth under 0.05 eV, and any change that r²SCAN found in a larger supercell is added in each, unless the notes on HSE06 say otherwise. Unless it's noted otherwise, the r²SCAN and rev-vdW-DF2 values are VASP's, shifted by our DFT code's difference from it on single points in r²SCAN. The HSE06 value comes from the same code and supercells as its levels, with no dispersion forces. The rev-vdW-DF2 value comes from single points in VASP on r²SCAN's structures and spins, at each charge within 0.5 eV of the lowest in r²SCAN. HSE06's and rev-vdW-DF2's formation energies haven't been checked against measurements. HSE06's value rests on elemental Mn, and a hybrid is poorly suited to a magnetic metal.", "r²SCAN": {"program": "VASP, shifted towards our DFT code", "charge": 1, "energy_eV": 3.61}, "HSE06": {"program": "our DFT code", "charge": 1, "energy_eV": 3.09, "by_charge_with_fermi_level_at_valence_band_top_eV": {"+4": -0.79, "+1": 1.01, "0": 3.45, "−1": 7.15}}, "rev-vdW-DF2": {"program": "VASP, shifted towards our DFT code", "charge": 1, "energy_eV": 4.33}, "agreement": {"on_the_sign": "they agree", "spread_eV": 1.24, "spread_as_percent_of_the_mean_size": 34}}, "explaining_quantities": {"about": "These are for the first supercell, and the charges that came out stable, except those whose energy is only an estimate. Each functional relaxes from the last one's structure, and stops once it's predicted to gain under 8 meV more (16 in r²SCAN, after its first step), so distances may be a few hundredths of an Å off its own minimum, or still the last one's. One k-point can split bonds that should be equal, by as much as 6% for a soft centre in a narrow gap, and so a splitting of that size doesn't show a real distortion. A guest's move off its site may be false too. Orbitals are Kohn–Sham ones at the supercell's one k-point, which misses the band edges, and count from that functional's own valence-band top with no correction for the cell's charge, so they aren't transition levels. The nearest atoms needn't all be bonded.", "host_band_edges_on_r²SCAN's_structure_with_the_mean_potentials_aligned": {"r²SCAN": {"valence_band_top_eV": 0.0, "conduction_band_bottom_eV": 2.83}, "HSE06": {"valence_band_top_eV": -0.73, "conduction_band_bottom_eV": 3.23}}, "host_static_permittivity_in_r²SCAN_principal_values": [23.8, 46.5, 46.5], "r²SCAN": {"moments_and_shares": "within VASP's atomic spheres", "nearest_atoms_of_the_replaced_atom_Å": {"O": [2.79, 2.8, 2.8, 2.84, 2.84, 2.84, 2.84, 2.84, 2.84, 2.91, 2.91, 2.91]}, "by_charge": {"+4": {"nearest_atoms_Å": {"O": [1.54, 1.8, 1.81, 1.84, 1.85, 3.18, 3.18], "Ba": [3.02], "Ti": [3.1, 3.11, 3.12, 3.13]}, "guest_off_its_site_Å": 1.2, "largest_move_of_a_host_atom_Å": 2.84, "the_cell's_moment_μB": 1, "moment_on_the_guest_μB": 1.26, "highest_filled_orbital": {"eV": -0.14, "percent_on_the_guest": 0}, "lowest_empty_orbital": {"eV": 1.12, "percent_on_the_guest": 52}}, "+1": {"nearest_atoms_Å": {"O": [1.91, 1.91, 1.91, 1.92, 3.19, 3.21, 3.23], "Ba": [2.94], "Ti": [3.03, 3.05, 3.05, 3.07]}, "guest_off_its_site_Å": 1.3, "largest_move_of_a_host_atom_Å": 0.24, "the_cell's_moment_μB": 4, "moment_on_the_guest_μB": 3.65, "highest_filled_orbital": {"eV": 0.0, "percent_on_the_guest": 34}, "lowest_empty_orbital": {"eV": 2.74, "percent_on_the_guest": 56}}}}, "HSE06": {"moments_and_shares": "Hirshfeld's and Voronoi's, in our DFT code", "nearest_atoms_of_the_replaced_atom_Å": {"O": [2.77, 2.77, 2.77, 2.84, 2.84, 2.84, 2.84, 2.84, 2.85, 2.93, 2.94, 2.94]}, "by_charge": {"+5": {"is_settled": false, "nearest_atoms_Å": {"O": [1.79, 1.8, 1.82, 1.82, 3.2, 3.23], "Ba": [3.03], "Ti": [3.1, 3.12, 3.13, 3.13]}, "guest_off_its_site_Å": 1.21, "largest_move_of_a_host_atom_Å": 2.81, "the_cell's_moment_μB": 2, "moment_on_the_guest_μB": 1.28, "highest_filled_orbital": {"eV": -0.25, "percent_on_the_guest": 0}, "lowest_empty_orbital": {"eV": 1.85, "percent_on_the_guest": 0}}, "+4": {"nearest_atoms_Å": {"O": [1.79, 1.8, 1.82, 1.83, 3.2, 3.2], "Ba": [3.03], "Ti": [3.1, 3.11, 3.13, 3.13]}, "guest_off_its_site_Å": 1.22, "largest_move_of_a_host_atom_Å": 2.81, "the_cell's_moment_μB": 1, "moment_on_the_guest_μB": 1.28, "highest_filled_orbital": {"eV": -0.13, "percent_on_the_guest": 0}, "lowest_empty_orbital": {"eV": 2.33, "percent_on_the_guest": 45}}, "+1": {"nearest_atoms_Å": {"O": [1.89, 1.89, 1.89, 1.9, 3.24, 3.25, 3.26], "Ba": [2.92], "Ti": [3.01, 3.02, 3.05, 3.1]}, "guest_off_its_site_Å": 1.36, "largest_move_of_a_host_atom_Å": 0.26, "the_cell's_moment_μB": 4, "moment_on_the_guest_μB": 3.68, "highest_filled_orbital": {"eV": -0.14, "percent_on_the_guest": 6}, "lowest_empty_orbital": {"eV": 4.09, "percent_on_the_guest": 0}}, "0": {"nearest_atoms_Å": {"O": [2.14, 2.14, 2.19, 2.19, 3.0, 3.01, 3.01, 3.06], "Ti": [3.04, 3.1, 3.12, 3.2]}, "guest_off_its_site_Å": 0.89, "largest_move_of_a_host_atom_Å": 0.12, "the_cell's_moment_μB": 5, "moment_on_the_guest_μB": 4.59, "highest_filled_orbital": {"eV": 0.68, "percent_on_the_guest": 36}, "lowest_empty_orbital": {"eV": 4.22, "percent_on_the_guest": 1}}, "-1": {"nearest_atoms_Å": {"O": [2.13, 2.13, 2.17, 2.18, 3.02, 3.05, 3.05, 3.06], "Ti": [3.02, 3.05, 3.05, 3.2]}, "guest_off_its_site_Å": 0.93, "largest_move_of_a_host_atom_Å": 0.2, "the_cell's_moment_μB": 4, "moment_on_the_guest_μB": 4.57, "highest_filled_orbital": {"eV": 2.73, "percent_on_the_guest": 1}, "lowest_empty_orbital": {"eV": 4.34, "percent_on_the_guest": 0}}}}, "DD-RSH-CAM": {"moments_and_shares": "Hirshfeld's and Voronoi's, in our DFT code", "nearest_atoms_of_the_replaced_atom_Å": {"O": [2.77, 2.77, 2.77, 2.84, 2.84, 2.84, 2.84, 2.84, 2.85, 2.93, 2.94, 2.94]}, "by_charge": {"+5": {"is_settled": false, "nearest_atoms_Å": {"O": [1.72, 1.84, 1.86, 1.87, 1.89, 3.26, 3.33], "Ba": [2.95], "Ti": [3.03, 3.04, 3.04, 3.05]}, "guest_off_its_site_Å": 1.37, "largest_move_of_a_host_atom_Å": 2.81, "the_cell's_moment_μB": 2, "moment_on_the_guest_μB": 3.06, "highest_filled_orbital": {"eV": -0.21, "percent_on_the_guest": 2}, "lowest_empty_orbital": {"eV": 4.13, "percent_on_the_guest": 38}}, "+1": {"is_settled": false, "nearest_atoms_Å": {"O": [1.89, 1.89, 1.89, 1.89, 3.24, 3.26, 3.27], "Ba": [2.93], "Ti": [3.01, 3.02, 3.04, 3.1]}, "guest_off_its_site_Å": 1.37, "largest_move_of_a_host_atom_Å": 0.28, "the_cell's_moment_μB": 4, "moment_on_the_guest_μB": 3.8, "highest_filled_orbital": {"eV": -0.18, "percent_on_the_guest": 1}, "lowest_empty_orbital": {"eV": 5.14, "percent_on_the_guest": 0}}, "0": {"is_settled": false, "nearest_atoms_Å": {"O": [2.14, 2.14, 2.19, 2.2, 3.0, 3.0, 3.01, 3.06], "Ti": [3.04, 3.1, 3.11, 3.2]}, "guest_off_its_site_Å": 0.88, "largest_move_of_a_host_atom_Å": 0.12, "the_cell's_moment_μB": 5, "moment_on_the_guest_μB": 4.67, "highest_filled_orbital": {"eV": 0.26, "percent_on_the_guest": 19}, "lowest_empty_orbital": {"eV": 5.27, "percent_on_the_guest": 0}}, "-1": {"is_settled": false, "nearest_atoms_Å": {"O": [2.15, 2.16, 2.17, 2.18, 2.96, 3.03, 3.05, 3.08], "Ti": [3.06, 3.06, 3.06, 3.18]}, "guest_off_its_site_Å": 0.9, "largest_move_of_a_host_atom_Å": 0.22, "the_cell's_moment_μB": 4, "moment_on_the_guest_μB": 4.65, "highest_filled_orbital": {"eV": 2.13, "percent_on_the_guest": 1}, "lowest_empty_orbital": {"eV": 5.38, "percent_on_the_guest": 0}}}}}, "structure": {"host": {"relaxed_in": "r²SCAN", "relaxed_by": "our DFT code", "cell": {"a": 5.68, "c": 6.994}, "sites": [["Ba", "3a", 0, 0, 0], ["Ti", "3a", 0, 0, 0.4865], ["O", "9b", 0.1634, 0.8366, 0.3496]], "starting_structure": "a measured one from the Crystallography Open Database"}, "defect_in_r²SCAN": {"supercell_vectors_Å": [[-5.68, 6.558, -4.663], [2.84, 8.198, 4.663], [5.68, 6.558, -4.663]], "the_16_nearest_atoms_from_the_guest_by_charge_Å": {"+4": [["O", -1.08, 0.63, 0.9], ["O", 1.63, 0.46, 0.62], ["O", 0.42, -1.65, 0.64], ["O", 0.35, 1.17, -1.38], ["O", -0.83, -0.92, -1.37], ["Ba", 2.16, -1.2, -1.74], ["Ti", -0.93, -2.92, -0.46], ["Ti", -0.72, 0.41, -3.0], ["Ti", 2.1, 2.25, -0.48], ["Ti", 2.08, -1.24, 1.98], ["O", -2.37, -1.98, 0.76], ["O", 0.53, 3.05, 0.75], ["O", 0.56, -0.35, 3.14], ["O", -2.31, 2.97, 0.66], ["O", -3.75, 0.5, 0.72], ["O", -0.86, 2.15, 3.11]], "+1": [["O", -1.29, 1.18, 0.76], ["O", -1.29, -0.32, -1.38], ["O", 1.3, 1.18, 0.77], ["O", 1.3, -0.32, -1.37], ["Ba", -0.01, 2.39, -1.71], ["Ti", 2.93, 0.62, -0.45], ["Ti", -0.01, 2.33, 1.98], ["Ti", -2.95, 0.63, -0.46], ["Ti", -0.01, -1.08, -2.87], ["O", -2.87, -1.14, 0.81], ["O", 2.88, -1.14, 0.82], ["O", -0.01, -2.82, -1.56], ["O", -0.01, 0.52, 3.2], ["O", 2.8, 2.13, -1.51], ["O", 0.0, 3.76, 0.79], ["O", -2.8, 2.15, -1.54]]}}}, "notes": {"on all the methods": ["Charges from +5 to −1 were calculated, in a supercell of 60 atoms whose images lie 9.8 Å apart. There, at one mean-value k-point, away from Γ, VASP relaxed 122 defect structures with PBEsol, and then, with r²SCAN, the best at each charge that the defect held. A relaxation stops, often at its first step in the second functional, once it is predicted to gain under 4 meV more in the first or 8 meV in the second (16 after its first step), and that gain is counted. One that runs out of steps may have up to 50 meV left. The size correction (after Kumagai and Oba) uses a static permittivity of 24 to 47 by axis. Of the structures in PBEsol, 48 began from random distortions, at charges of +5, +4, +2 and +1, and three of these came to no usable end. Where PBEsol left other forms near the best there, the lowest few were relaxed in r²SCAN too. Last, 13 in PBEsol began from the best structure of a nearby charge. That stage found no clearly lower state that is counted. Afterwards the best structure was relaxed again in r²SCAN with another net moment: 2 μB at +5, 2 μB at −1 and 4 μB at −1. Such starting structures were picked by the spins that a hybrid or a second code had found in a first pass, by close d orbitals, or by the next charge's new spin. That gave a lower state, in the first supercell by 0.14 eV at +5 (from 0 to 2 μB). With 2 μB at −1 and 4 μB at −1 it came to no usable end. After all that, one more structure was supplied, since other runs of ours suggested a lower state or a further stable charge. At +5 there was one from an earlier pass of this study, which only a hybrid had reached. That one was relaxed in r²SCAN in the first supercell and, if it was sound there, in the larger one, which decides. At +5 it gave no clearly lower state that is counted in r²SCAN.", "Only the nearest neighbours are listed, so longer bonds may be left out.", "Every value leaves out spin–orbit coupling, which in r²SCAN hardly changes the host's gap.", "The host was relaxed with its symmetry kept. On a coarser k-mesh that both codes took, VASP's gap with the supercell's PAW files differs from our DFT code's in HSE06 by −0.079 eV (−2.0%), and in DD-RSH-CAM by −0.089 eV (−1.8%). The conduction-band bottom is set by our DFT code's gap, so depths below it from VASP's cells would change by as much against VASP's own.", "DD-RSH-CAM's share of exact exchange comes from the electronic permittivity in r²SCAN, and wasn't made self-consistent. Fitted to the screening in the random-phase approximation on r²SCAN's bands, its inverse range is 1.46 Å⁻¹.", "The search can still miss a lower structure. In 91 settled defects of a random sample, twelve further random starting structures at each charge that they held lowered the least energy at some Fermi level by over 0.1 eV in 11, in r²SCAN's first supercell. The median of those falls was 0.4 eV (17% of the gap), and the largest 1.9 eV. Counting unstable charges too, 27 of 424 states fell by over 0.1 eV. This record's values include no such further random structures.", "To scale any error here, 0.1 eV is 2.5% of this crystal's gap in HSE06. The tests and other runs of ours that the methods' notes cite mostly used earlier builds of the programs."], "on r²SCAN": ["At a charge of −1, HSE06's search found another spin lower, by up to 3.66 eV. That may not have been run or counted in r²SCAN, so its energy there may be too high, and a level wrong or missing.", "Aligned by the mean electrostatic potential, HSE06's valence-band top lies 0.73 eV below r²SCAN's, and its conduction-band bottom 0.41 eV above r²SCAN's, whose gap is 2.83 eV with the supercell's settings. Unless it is said below, a deep level stays put while those edges move, so its depth changes by that edge's shift.", "With r²SCAN, VASP also relaxed the states that are stable or nearly so in a larger supercell, of 130 atoms whose images lie 12.7 Å apart, and corrected them likewise. That changed their energies by +0.23 eV at +5, +0.18 eV at +4, −0.04 eV at +2 and +0.13 eV at +1. One more state was run in that cell, but at a charge of +3, a carrier that was held in the first cell didn't stay localised there by our test, which can be too strict, so its energy is less sure. The results include those changes, while the structures and the relaxation that follows a capture are the first cell's. Any other charge takes the change of the nearest one that was repeated. Counting from the valence-band top, the first cell alone gave (+4/+1) at 0.94 eV; (+1/0) not settled. A still larger cell might move the formation energy by up to as much again, either way.", "The level (+4/+1) takes more than one electron at once (negative U), and there the charge +3 lies 0.64 eV higher and +2 lies 0.13 eV higher. The level (+1/0) isn't given: a further electron may well be held like the one before it, but this method can't show how deeply. It isn't known whether the defect can turn negative.", "At a charge of +4, with one unpaired electron and 78% of the atoms' spin on one Mn, it has 5 O at 1.54 to 1.85 Å, where Ba had 12 O at 2.78 to 2.93 Å (of which 7 O are now 3.18 to 3.88 Å away), and lies 1.2 Å off the site, and one O atom has moved 2.8 Å towards the defect's site. At a charge of +1, with four unpaired electrons and 96% of the atoms' spin on one Mn, it has 4 O at 1.91 Å, where Ba had 12 O at 2.78 to 2.93 Å (of which 8 O are now 3.19 to 3.96 Å away), and lies 1.3 Å off the site.", "At a charge of +2 the defect can capture an electron from the conduction-band bottom, which frees 3.16 eV. The atoms then move, by 9.2 amu^½ Å in mass-weighted distance, and give 2.22 eV to phonons, so the emission peaks at 0.94 eV. Of that relaxation, 0.31 eV is the correction for the cell's size, mostly for the ions' polarisation beyond it. The motion and its forces are only those within the cell. Any error in HSE06's gap passes into these energies. So this capture's relaxation probably includes a step from one well to another, which one pair of parabolas doesn't describe, and no phonon energy, Huang–Rhys factor, barrier or width is given. This capture is at the level (+2/+1), 0.80 eV above the valence-band top and 3.16 eV below the conduction-band bottom. That isn't among the levels above, since the state at a charge of +2 misses being stable by 0.13 eV where it comes nearest. In that state, with three unpaired electrons and 96% of the atoms' spin on one Mn, it has 5 O at 1.78 to 2.06 Å, where Ba had 12 O at 2.78 to 2.93 Å (of which 7 O are now 3.24 to 4.04 Å away), and lies 1.1 Å off the site. This isn't the light of a transition within Mn's own d or f shells, which wasn't calculated. The electron is taken from its band's edge, though by this method it first traps itself in this crystal, by 0.26 eV, which would lower the zero-phonon line by as much. In our tests of an earlier version of this method in GaN, emission peaks were 0.15 to 0.9 eV too low, or 4 to 26% of its gap.", "Where Mn has a partly filled d or f shell, its levels are less sure, since r²SCAN misplaces such a shell. At a charge of −1 a state with four unpaired electrons lay lowest in PBEsol, but had some of its charge in a band. So the one that was kept, with no unpaired electrons, may be an excited state, and that charge more stable than it seems. At a charge of 0 a state with three unpaired electrons lay lowest in PBEsol, but had some of its charge in a band. So the one that was kept, with one unpaired electron, may be an excited state, and that charge more stable than it seems.", "These further numbers aren't settled. By r²SCAN's own states, at +5, +4, +3, +2, +1, 0 and −1, (+1/0) lies 0.70 eV inside the conduction band.", "These numbers aren't settled, and are only for information. With the Fermi level at the valence-band top, the formation energy came out at −3.67 eV at a charge of +5 and 2.84 eV or less at 0. A bound isn't a run's energy, but that of the next charge with a weakly bound carrier added.", "No formation energy is given at a charge of −1, where the spin that lay lowest in PBEsol had some of its charge in a band, so that the one that was kept may be an excited state.", "O₂ is taken as no richer than at 1000 K and 1 bar, and all else is at 0 K. With the Fermi level less than 1.10 eV above the valence-band top its energy is below zero, so it would form until it had pushed the Fermi level back.", "In such a compound of Ti, HSE06's gap may be too wide as well as too narrow, and the levels' depths err with it. The edges' error also passes into the formation energies of charged states, and of those with a shallow or localised carrier.", "The chemical potentials rest on energies at 0 K in r²SCAN, by our DFT code, of the elements, the host and any competing phases, each relaxed within its symmetry and searched for lower magnetic states in small cells. Those phases were picked from lists of known and predicted crystals by earlier calculations and learned potentials' estimates, so one may have been missed. Unmeasured cells that seem to be only the host with a little of the guest weren't counted.", "The formation energy depends only on the difference between the two chemical potentials, and other pairs may give the same."], "on HSE06": ["Our DFT code then relaxed the perfect cell and 14 of the defect's structures in HSE06, on the same lattice. The perfect cell's atoms moved by up to 0.04 Å, which gained 0.24 eV, and the defect's structures were given the same moves beforehand. The valence-band top and the gap of 4.16 eV are HSE06's by our DFT code for the crystal's own cell, whose atoms were relaxed likewise, but on a k-mesh and with its symmetry kept. That widened the gap by 0.20 eV.", "At a charge of +5 the last holes include some on the host's atoms, up to 5.5 Å from the guest. Their level of 0.40 eV is hardly deeper, if at all, than that of a hole in the perfect crystal, which we estimate at 0.35 eV. So that charge isn't counted. Whether a charge more positive than +4 is stable isn't known.", "At each structure's end our DFT code searched for a lower electronic state, with the net spin free. The atoms were held in that search, so it can miss a state that is lower only once they have moved. At a charge of 0 the state that counts is that search's, with five unpaired electrons, and lies 2.37 eV below the state with one unpaired electron from which the search began, which is part of its gain on relaxing. At a charge of −1 the state that counts is that search's, with four unpaired electrons, and lies 3.66 eV below the state with no net spin from which the search began, which is part of its gain on relaxing.", "At a charge of +5 the defect was also relaxed from the structure and spin that it has in DD-RSH-CAM, which gave a lower state than it had until then. At a charge of +3 the defect was also relaxed from the structure and spin that it has in DD-RSH-CAM, which gave no clearly lower state that it holds tightly. Last, this hybrid relaxed the defect straight from each supplied structure. At +5 that gave no clearly lower state that is counted.", "With r²SCAN, VASP also relaxed the states that are stable or nearly so in a larger supercell, of 130 atoms whose images lie 12.7 Å apart, and corrected them likewise. That changed their energies by +0.23 eV at +5, +0.18 eV at +4, −0.04 eV at +2 and +0.13 eV at +1. One more state was run in that cell, but at a charge of +3, a carrier that was held in the first cell didn't stay localised there by our test, which can be too strict, so its energy is less sure. HSE06 wasn't run in that cell, and its energies at those charges are given the same changes. Any other charge takes the change of the nearest one that was repeated.", "As the Fermi level rises through the gap, the defect's charge seems to go from +5 to +4, then +1, then 0, then −1. (+5/+4) isn't settled, and came out 0.40 eV above the valence-band top and 3.75 eV below the conduction-band bottom. (+4/+1) lies 0.60 eV above the valence-band top and 3.56 eV below the conduction-band bottom. It takes more than one electron at once (negative U), and there the charge +3 lies 0.34 eV higher and +2 lies 0.12 eV higher. (+1/0) lies 2.44 eV above the valence-band top and 1.72 eV below the conduction-band bottom. (0/−1) lies 3.71 eV above the valence-band top and 0.45 eV below the conduction-band bottom.", "Counting from the valence-band top, the study from r²SCAN's energies, in HSE06's gap of 3.96 eV on r²SCAN's structure, has (+4/+1) at 0.93 eV; (+1/0) not settled.", "At a charge of +1, with four unpaired electrons and 92% of the atoms' spin on one Mn, it has 4 O at 1.90 Å, where Ba had 12 O at 2.75 to 2.95 Å (of which 8 O are now 3.24 to 4.02 Å away), and lies 1.4 Å off the site. At a charge of 0, with five unpaired electrons and 92% of the atoms' spin on one Mn, it has 7 O at 2.14 to 3.06 Å, where Ba had 12 O at 2.75 to 2.95 Å (of which 5 O are now 3.01 to 3.63 Å away), and lies 0.9 Å off the site. At a charge of −1, with four unpaired electrons and 80% of the atoms' spin on one Mn, it has 5 O at 2.13 to 3.05 Å, where Ba had 12 O at 2.75 to 2.95 Å (of which 7 O are now 3.02 to 3.65 Å away), and lies 0.9 Å off the site.", "The defect's own relaxation in HSE06 gained 0.46 eV at +5, 0.35 eV at +4, 0.35 eV at +3, 0.21 eV at +2, 0.09 eV at +1, 2.47 eV at 0 and 3.86 eV at −1.", "At a charge of 0 the defect can capture a hole from the valence-band top, which frees 2.44 eV. The atoms then move, by 4.8 amu^½ Å in mass-weighted distance, and give 2.08 eV to phonons, so the emission peaks at 0.36 eV. Of that relaxation, 0.37 eV is the correction for the cell's size, mostly for the ions' polarisation beyond it. The motion and its forces are only those within the cell. By the forces that set off that motion, the phonons' mean energy is 37 meV, and so the Huang–Rhys factor is 56. That makes the band 0.65 eV wide at half its height in the cold, and 0.83 eV at 300 K. The two states' parabolas cross 0.02 eV up, which is the classical barrier to capture without light. Any error in HSE06's gap passes into these energies. The two charges' structures weren't found in matching places and orientations, and copies that are alike in the crystal can differ in energy in this supercell at its one k-point. So the final state was relaxed again from its copy nearest the initial structure, and ended 0.06 eV higher. The relaxation above is to the state as first found, and is unsure by at least that difference, which is 3% of it. Stiff modes rule the phonons' mean energy, so the Huang–Rhys factor is a lower bound. This isn't the light of a transition within Mn's own d or f shells, which wasn't calculated. By these energies so much of what the capture frees goes to phonons that it would hardly give light, so its peak and width are only for information. This hybrid's light, as it's calculated here, wasn't checked against measurement.", "Where Mn has a partly filled d or f shell, its levels are less sure, since its starting structures and spins come mostly from semilocal functionals, and a hybrid too can misplace such a shell. At a charge of +5 the correction for the cell's size is 0.0 eV. It takes the charge as a point, and hasn't been tested here at so high a charge, so what rests on that state is less sure than usual.", "In such a compound of Ti, HSE06's gap may be too wide as well as too narrow, and the levels' depths err with it.", "The search can miss holes that are trapped on separate anions, and the hybrid was given a further start for them only where its notes say so, on one choice of atoms. So a state with several holes may lie lower than any here, by some tenths of an eV or more, which would move or add levels on the valence band's side."], "on DD-RSH-CAM": ["Our DFT code then relaxed the perfect cell and 15 of the defect's structures in DD-RSH-CAM, on the same lattice. The perfect cell's atoms moved by up to 0.04 Å, which gained 0.33 eV, and the defect's structures were given the same moves beforehand. The valence-band top and the gap of 5.19 eV are DD-RSH-CAM's by our DFT code for the crystal's own cell, whose atoms were relaxed likewise, but on a k-mesh and with its symmetry kept. That widened the gap by 0.26 eV. DD-RSH-CAM's share of exact exchange falls from 100% at short range to 19% at long range, which is the inverse of the crystal's electronic permittivity, and is half way between at 0.3 Å. Where a band edge is made of d levels whose shell isn't full, DD-RSH-CAM's gap can be far too wide: by 1 to 3 eV in the monoxides from MnO to NiO (Liu et al., 2020, J. Phys.: Condens. Matter 32, 015502). In our tests it is 0.7 eV too wide in TiO₂, whose shell is empty, and in LiCoO₂, whose cobalt has no moment, it is 6.5 eV where HSE06 gives 4.2.", "At a charge of +5, some of the holes are in a bond between the host's own O atoms. In DD-RSH-CAM the lowest such bond that we found in the perfect crystal, calculated likewise, has its own level (+2/0) 1.25 eV above the valence-band top. The defect's state in DD-RSH-CAM lies 0.68 eV higher than it would with such holes in such bonds far away, so they are taken as the host's, and that method counts no charge from +5 up. Whether a charge more positive than +1 is stable isn't known.", "At each structure's end our DFT code searched for a lower electronic state, with the net spin free. The atoms were held in that search, so it can miss a state that is lower only once they have moved. At a charge of +5 the state that counts is that search's, with two unpaired electrons, and lies 1.45 eV below the state with no net spin from which the search began, which is part of its gain on relaxing. At a charge of 0 the state that counts is that search's, with five unpaired electrons, and lies 3.17 eV below the state with one unpaired electron from which the search began, which is part of its gain on relaxing. At a charge of −1 the state that counts is that search's, with four unpaired electrons, and lies 5.70 eV below the state with no net spin from which the search began, which is part of its gain on relaxing.", "At a charge of +5 the defect was also relaxed from the structure and spin that it has in HSE06, which gave no clearly lower state that it holds tightly. At a charge of +4 the defect was also relaxed from the structure and spin that it has in HSE06, which gave no clearly lower state that it holds tightly. At a charge of +3 the defect was also relaxed from the structure and spin that it has in HSE06, which gave the state that counts, whose gain on relaxing is from there. Last, this hybrid relaxed the defect straight from each supplied structure. At +5 that gave no clearly lower state that is counted.", "With r²SCAN, VASP also relaxed the states that are stable or nearly so in a larger supercell, of 130 atoms whose images lie 12.7 Å apart, and corrected them likewise. That changed their energies by +0.23 eV at +5, +0.18 eV at +4, −0.04 eV at +2 and +0.13 eV at +1. One more state was run in that cell, but at a charge of +3, a carrier that was held in the first cell didn't stay localised there by our test, which can be too strict, so its energy is less sure. DD-RSH-CAM wasn't run in that cell, and its energies at those charges are given the same changes. Any other charge takes the change of the nearest one that was repeated. But the hybrid's state takes +0.74 eV at +5 instead, which is r²SCAN's change for another of its structures or spins.", "As the Fermi level rises through the gap, the defect's charge seems to go from +5 to +1, then 0, then −1. (+5/+1) isn't settled, and came out 0.86 eV above the valence-band top and 4.33 eV below the conduction-band bottom. It takes more than one electron at once (negative U), and there the charge +4 lies 0.23 eV higher, +3 lies 0.10 eV higher and +2 lies 0.44 eV higher. (+1/0) lies 2.46 eV above the valence-band top and 2.73 eV below the conduction-band bottom. (0/−1) lies 4.05 eV above the valence-band top and 1.15 eV below the conduction-band bottom.", "Counting from the valence-band top, the study from r²SCAN's energies, in HSE06's gap of 4.0 eV, has (+4/+1) at 0.93 eV; (+1/0) not settled. That puts (+4/+1) 3.03 eV below HSE06's conduction-band bottom.", "At a charge of +5, with two unpaired electrons and 72% of the atoms' spin on one Mn, it has 5 O at 1.72 to 1.89 Å, where Ba had 12 O at 2.75 to 2.96 Å (of which 7 O are now 3.26 to 4.14 Å away), and lies 1.4 Å off the site, and one O atom has moved 2.8 Å towards the defect's site, and two O have formed a bond of 1.46 Å. At a charge of +1, with four unpaired electrons and 95% of the atoms' spin on one Mn, it has 4 O at 1.89 Å, where Ba had 12 O at 2.75 to 2.96 Å (of which 8 O are now 3.24 to 4.02 Å away), and lies 1.4 Å off the site. At a charge of 0, with five unpaired electrons and 93% of the atoms' spin on one Mn, it has 7 O at 2.14 to 3.06 Å, where Ba had 12 O at 2.75 to 2.96 Å (of which 5 O are now 3.01 to 3.63 Å away), and lies 0.9 Å off the site. At a charge of −1, with four unpaired electrons and 80% of the atoms' spin on one Mn, it has 6 O at 2.15 to 3.08 Å, where Ba had 12 O at 2.75 to 2.96 Å (of which 6 O are now 2.96 to 3.64 Å away), and lies 0.9 Å off the site.", "The defect's own relaxation in DD-RSH-CAM gained 5.61 eV at +5, 1.17 eV at +4, 0.13 eV at +3, 0.32 eV at +2, 0.14 eV at +1, 3.43 eV at 0 and 6.02 eV at −1.", "At a charge of +1 the defect can capture an electron from the conduction-band bottom, which frees 2.73 eV. Its luminescence isn't settled, since in one parabola the forces would account for under half of the relaxation within the cell (as where a bond forms or breaks, or more rarely where one k-point sets the two states' unlike orientations apart in energy). The atoms then move, by 5.2 amu^½ Å in mass-weighted distance. Any error in DD-RSH-CAM's gap passes into these energies.", "Where Mn has a partly filled d or f shell, its levels are less sure, since its starting structures and spins come mostly from semilocal functionals, and a hybrid too can misplace such a shell. At a charge of +5 the correction for the cell's size is 0.0 eV. It takes the charge as a point, and hasn't been tested here at so high a charge, so what rests on that state is less sure than usual.", "The search can miss holes that are trapped on separate anions, and the hybrid was given a further start for them only where its notes say so, on one choice of atoms. So a state with several holes may lie lower than any here, by some tenths of an eV or more, which would move or add levels on the valence band's side."]}, "run_times": ["HSE06 single point, with a search for lower states, in our DFT code, 2 runs (60 atoms): 290 to 482 s each on 8 vCPUs (Intel Xeon).", "HSE06 relaxation, with a search for lower states, in our DFT code, 16 runs (60 atoms): 485 to 4,885 s each on 8 vCPUs (AMD EPYC, Intel Xeon).", "HSE06 band edges of the host in our DFT code (5 atoms): 7 s on 16 vCPUs (AMD EPYC).", "HSE06 relaxation of the host's own cell in our DFT code (5 atoms): 13 s on 8 vCPUs (AMD EPYC).", "HSE06 band edges of the host in our DFT code (5 atoms): 16 s on 8 vCPUs (Intel Xeon).", "DD-RSH-CAM single point, with a search for lower states, in our DFT code, 2 runs (60 atoms): 670 to 2,648 s each on 8 vCPUs (Intel Xeon).", "DD-RSH-CAM relaxation, with a search for lower states, in our DFT code, 18 runs (60 atoms): 395 to 14,231 s each on 8 vCPUs (AMD EPYC, Intel Xeon).", "DD-RSH-CAM band edges of the host in our DFT code (5 atoms): 13 s on 16 vCPUs (AMD EPYC).", "DD-RSH-CAM relaxation of the host's own cell in our DFT code (5 atoms): 23 s on 8 vCPUs (AMD EPYC).", "DD-RSH-CAM band edges of the host in our DFT code (5 atoms): 83 s on 8 vCPUs (Intel Xeon).", "HSE06 single point of a reference in our DFT code, 2 runs (1 to 29 atoms): 19 to 1,838 s each on 8 vCPUs (AMD EPYC).", "r²SCAN single point, with a search for lower states, in our DFT code, 3 runs (60 atoms): 39 to 205 s each on 8 vCPUs (AMD EPYC, Intel Xeon).", "r²SCAN single point of a reference in our DFT code, 2 runs (1 to 29 atoms): 2 to 104 s each on 8 vCPUs (AMD EPYC)."]}